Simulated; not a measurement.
{"material": "GaN with Gd on 8.33% of the cation sites, as a (0001) film at -1% biaxial strain", "series": ["GaN with 4 X on cation sites, in a cell of 48 formula units, as a film at -1% strain: the element X changes", "GaN with 4 Gd on cation sites, in a cell of 48 formula units, as a film: the strain changes", "GaN with n Gd on cation sites, in a cell of 48 formula units, as a film at -1% strain: the number n changes"], "method": "Plane-wave PAW DFT in our DFT code, with static nuclei, in a neutral periodic cell of 48 formula units, Ga44Gd4N48. Structures were searched with the learned potential PET-MAD, which also proposed the steps, and relaxed on r²SCAN+rVV10's forces at the k-point (¼, ¼, ¼). Values in r²SCAN, PBEsol and LDA are each relaxed again in that functional, on its own lattice, and HSE06's are single points on the r²SCAN+rVV10 structures. Energies, gaps and charges are taken on four k-points that include Γ, after a search for lower electronic states, which also tries spin in the main method, and in the others if the gap is narrow. A gap is between the last filled and the first empty level there, a defect's included. The smooth cutoff is centred at 570 eV, or 510 eV in HSE06. The film is a bulk cell with no surfaces, whose plane is held at this strain from the same composition's stress-free wurtzite phase (positive is tensile). Its height is free. The cations are in one fixed quasi-random arrangement. The 4f shell of Gd is held in the core. Coordinations are Hoppe's effective ones, with their weighted bond lengths. The dopants' and vacancies' sites aren't searched again in the reversed state, so it can differ in energy. Uniform reversal is a climbing elastic band on which the columns of atoms along c are held in step. The atoms are otherwise free. A barrier is its top over the starting state. That top wasn't tested for a second unstable direction, so a lower way may lie beside it. The polarisation is half the charge that a reversal moves along c, by Berry phases. Those phases, and the images' and the reversed state's energies, are at (¼, ¼, ¼). The steepest slope is the field along c at which the band's own path would run downhill throughout. Nothing is relaxed in a field, so it only estimates the intrinsic coercive field. Real films switch by nuclei and moving walls, at lower fields. The free path holds no atoms, and its barrier depends on the cell's size. It was searched with PET-MAD, on which its way between the saddles rests. The other methods have only the saddle that is highest in the main one.", "known_errors": ["The checks against measurements give mean differences, for r²SCAN+rVV10 unless another method is named. Our marks were set beforehand. A value's is in brackets, and changes between compositions or stresses have to be within 50% of their size, with 80% going the right way.", "The polarisation, against the remanent one of AlScN, AlBN, AlYN, AlGdN, GaScN and ZnMgO films: 7% off on 15 values (mark 10%); the changes are 37% off; 6 of 6 go the right way. This met our marks.", "The steepest slope of a uniform reversal's energy against its polarisation, in stress-free cells, against alloy films' coercive fields: 4.0 times as large on 9 values (mark 50%). This missed our marks. In clamped AlScN it's 6 times. Films switch by nuclei and moving walls.", "That slope's relative changes, against those of coercive fields: the changes are 39% off; 12 of 14 go the right way. This met our marks.", "Barriers have no measured values. Other dopants weren't checked, nor the effects of vacancies.", "VASP's r²SCAN+rVV10 differs by 1% on 6 barriers (of 228 meV per formula unit on average).", "In undoped crystals, on 24 barriers (of 409 meV per formula unit on average), the differences from the RPA are 3% for r²SCAN+rVV10, 4% for r²SCAN, 8% for PBEsol, 4% for LDA and 2% for HSE06.", "The free path is searched twice, the second time harder, and the lower sound one is kept. ", "Our DFT code warns that the Berry phases' mesh is coarse, but 2×2×4 k-points changed 7 polarisations by 0.2% at most.", "Another quasi-random arrangement of the dopants changed 12 uniform barriers by 4% on average, and 19 meV per formula unit at most."], "starting_state": {"r²SCAN+rVV10": {"a_A": 3.203, "c_A": 5.254, "c_over_a": 1.641, "mean_u": 0.3761, "least_and_most_buckling_of_a_column_A": [0.5, 0.71], "volume_per_cation_site_A3": 23.33, "by_element": {"Ga": {"coordination": 4.0, "bond_A": 1.944, "bader_charge_e": 1.66}, "Gd": {"coordination": 4.0, "bond_A": 2.218, "bader_charge_e": 1.9}, "N": {"coordination": 3.8, "bond_A": 1.952, "bader_charge_e": -1.68}}, "mean_stress_in_the_plane_GPa": -4.0}, "gap_eV": {"r²SCAN+rVV10": 2.35, "HSE06": 3.26}}, "uniform_reversal": {"by the layered hexagonal structure": {"motion": "Each buckled layer flattens, and buckles the other way.", "barrier_meV_per_formula_unit": {"r²SCAN+rVV10": 558.7, "r²SCAN": 542.6, "PBEsol": 528.5, "LDA": 558.2, "HSE06": 551.2}, "polarisation_uC_per_cm2": {"r²SCAN+rVV10": 131.5, "r²SCAN": 130.8, "PBEsol": 131.2, "LDA": 134.0}, "steepest_slope_as_a_field_there_and_back_MV_per_cm": {"r²SCAN+rVV10": [45.1, 45.1], "r²SCAN": [44.3, 43.9], "PBEsol": [42.9, 42.8], "LDA": [45.9, 45.8]}, "reversed_state's_energy_meV_per_formula_unit": {"r²SCAN+rVV10": 0.5, "r²SCAN": 0.5, "PBEsol": 0.4, "LDA": 0.4}, "r²SCAN+rVV10": {"anions'_mean_travel_against_the_cations_A": 1.302, "effective_charge_of_an_anion_over_that_travel_e": -2.94, "images": {"charge_switched_uC_per_cm2": [0.0, 1.4, 10.7, 31.1, 59.3, 93.3, 131.8, 169.3, 203.3, 231.5, 251.7, 261.7, 263.1], "energy_meV_per_formula_unit": [0.0, 3.0, 35.2, 151.6, 331.9, 493.6, 559.5, 496.4, 336.1, 156.0, 39.4, 3.6, 0.5], "largest_force_left_eV_per_A": 0.07}}, "top": {"r²SCAN+rVV10": {"a_A": 3.203, "c_A": 5.332, "c_over_a": 1.665, "mean_u": 0.5005, "least_and_most_buckling_of_a_column_A": [-0.02, 0.01], "volume_per_cation_site_A3": 23.68, "by_element": {"Ga": {"coordination": 3.1, "bond_A": 1.847, "bader_charge_e": 1.67}, "Gd": {"coordination": 4.2, "bond_A": 2.212, "bader_charge_e": 1.92}, "N": {"coordination": 2.9, "bond_A": 1.848, "bader_charge_e": -1.69}}, "mean_stress_in_the_plane_GPa": -18.6}, "gap_eV": {"r²SCAN+rVV10": 2.28, "HSE06": 3.11}}}}, "lowest_free_path_found": {"search": "PET-MAD relaxed 10 paths, towards 1 reversed state. The one that was kept, by its r²SCAN+rVV10 top, began as the route by the layered hexagonal structure, taken by single columns. It has 20 high summits in PET-MAD, of which r²SCAN+rVV10 refined 2.", "barrier_meV_per_formula_unit": {"r²SCAN+rVV10": 102.4, "r²SCAN": 96.0, "PBEsol": 96.4, "LDA": 103.3, "HSE06": 93.1}, "r²SCAN+rVV10": {"barrier_eV_per_cell": 4.92, "barrier_over_the_lowest_uniform_one": 0.18, "columns_at_the_top": {"under a fifth of the way": 7, "on their way": 1, "over four fifths of the way": 16}}, "top": {"r²SCAN+rVV10": {"a_A": 3.203, "c_A": 5.366, "c_over_a": 1.675, "mean_u": 0.5459, "least_and_most_buckling_of_a_column_A": [-0.74, 0.77], "volume_per_cation_site_A3": 23.83, "by_element": {"Ga": {"coordination": 3.9, "bond_A": 1.935, "bader_charge_e": 1.66}, "Gd": {"coordination": 4.0, "bond_A": 2.236, "bader_charge_e": 1.91}, "N": {"coordination": 3.8, "bond_A": 1.943, "bader_charge_e": -1.68}}, "mean_stress_in_the_plane_GPa": -4.9}, "gap_eV": {"r²SCAN+rVV10": 2.22, "HSE06": 3.08}}}, "changes": {"from": "GaN with Gd on 8.33% of the cation sites, as a (0001) film at 0% biaxial strain", "the barrier to uniform reversal by the layered hexagonal structure, in meV per formula unit": {"r²SCAN+rVV10": 45.3, "r²SCAN": 38.8, "PBEsol": 42.7, "LDA": 46.9, "HSE06": 39.7, "methods_agree_on_the_sign": "yes"}, "the barrier on the lowest free path found, in meV per formula unit": {"r²SCAN+rVV10": 2.3, "r²SCAN": 1.8, "PBEsol": 2.3, "LDA": 2.5, "HSE06": 1.5, "methods_agree_on_the_sign": "too close to tell"}, "the polarisation that reverses by the layered hexagonal structure, in μC/cm²": {"r²SCAN+rVV10": 4.3, "r²SCAN": 4.2, "PBEsol": 4.3, "LDA": 4.5, "methods_agree_on_the_sign": "yes"}}, "r²SCAN+rVV10_structure_at_the_top_by_the_layered_hexagonal_structure": {"cell_A": [[9.608, 0.0, 0.0], [0.0, 11.094, 0.0], [0.0, 0.0, 10.665]], "fractional_positions": {"Ga": "0.0009 0.9993 0.9737; 0.1669 0.2520 0.9835; 0.0010 0.1666 0.2039; 0.1633 0.4209 0.2108; 0.9914 0.0034 0.4587; 0.1577 0.2514 0.4497; 0.0009 0.1698 0.7355; 0.1616 0.4144 0.7114; 0.0026 0.5012 0.9745; 0.1643 0.7507 0.9667; 0.0013 0.6682 0.2151; 0.1654 0.9134 0.2013; 0.9897 0.4989 0.4654; 0.1537 0.7525 0.4655; 0.9993 0.6633 0.7321; 0.1601 0.9163 0.7177; 0.3327 0.9986 0.9672; 0.4989 0.2469 0.9706; 0.3306 0.1665 0.2083; 0.4973 0.4081 0.2181; 0.5086 0.2477 0.4694; 0.3268 0.1591 0.7285; 0.3321 0.4981 0.9617; 0.5007 0.7513 0.9532; 0.3300 0.6673 0.1982; 0.4978 0.9242 0.2177; 0.5091 0.7528 0.4840; 0.3268 0.6725 0.7339; 0.5004 0.9164 0.7243; 0.6681 0.9971 0.9498; 0.8335 0.2460 0.9750; 0.6672 0.1628 0.2010; 0.8344 0.4088 0.1924; 0.6773 0.0045 0.4924; 0.8341 0.2492 0.4643; 0.6737 0.1606 0.7347; 0.8412 0.4145 0.7527; 0.6655 0.5009 0.9699; 0.8333 0.7515 0.9695; 0.8370 0.9230 0.2261; 0.6771 0.4985 0.4754; 0.8379 0.7508 0.4862; 0.6745 0.6729 0.7260; 0.8420 0.9166 0.7201", "Gd": "0.3297 0.9966 0.4664; 0.5054 0.4131 0.7197; 0.3275 0.5088 0.4612; 0.6671 0.6680 0.2246", "N": "0.9991 0.0034 0.1916; 0.1651 0.2508 0.2029; 0.9990 0.1650 0.4799; 0.1387 0.4110 0.4241; 0.0036 0.0037 0.7414; 0.1687 0.2520 0.7305; 0.0012 0.1680 0.9599; 0.1703 0.4190 0.9998; 0.9926 0.5044 0.1937; 0.1644 0.7446 0.1866; 0.0018 0.6590 0.4963; 0.1353 0.9078 0.4242; 0.0051 0.4968 0.7466; 0.1611 0.7556 0.7461; 0.9951 0.6675 0.9513; 0.1698 0.9173 0.9956; 0.3307 0.0026 0.2317; 0.4976 0.2451 0.1962; 0.3323 0.1919 0.4646; 0.5209 0.4104 0.4874; 0.3265 0.9941 0.7025; 0.5002 0.2211 0.7428; 0.3302 0.1636 0.9725; 0.4964 0.4149 0.9489; 0.3381 0.5024 0.2315; 0.4787 0.7650 0.1981; 0.3313 0.7026 0.4803; 0.5265 0.9119 0.5048; 0.3122 0.5113 0.6943; 0.5028 0.7459 0.7393; 0.3331 0.6637 0.9537; 0.4967 0.9192 0.9375; 0.6674 0.9960 0.2086; 0.8354 0.2452 0.2203; 0.6701 0.1637 0.4528; 0.8332 0.4128 0.4750; 0.6734 0.9961 0.7344; 0.8321 0.2508 0.7197; 0.6680 0.1630 0.9834; 0.8353 0.4123 0.9704; 0.6631 0.4770 0.1858; 0.8586 0.7643 0.2602; 0.6688 0.6627 0.4614; 0.8365 0.9184 0.4929; 0.6912 0.5144 0.7589; 0.8379 0.7516 0.6955; 0.6678 0.6709 0.9887; 0.8352 0.9144 0.9539"}}, "run_times": ["one route's r²SCAN+rVV10 relaxations and elastic bands in our DFT code, with starts and steps from PET-MAD (96 atoms): 1,066 s on 8 vCPUs (AMD EPYC).", "a search for paths with PET-MAD, and its r²SCAN+rVV10 saddles in our DFT code, 2 runs (96 atoms): 2,683 to 4,885 s each on 16 vCPUs (AMD EPYC, Intel Xeon).", "r²SCAN+rVV10 single points in our DFT code, with a search for lower electronic states and Bader charges (96 atoms): 1,626 s on 8 vCPUs (Intel Xeon).", "the phases, bands and saddle relaxed again in r²SCAN, in our DFT code, with steps from PET-MAD (96 atoms): 1,277 s on 8 vCPUs (Intel Xeon).", "r²SCAN single points in our DFT code, with a search for lower electronic states (96 atoms): 323 s on 8 vCPUs (Intel Xeon).", "the phases, bands and saddle relaxed again in PBEsol, in our DFT code, with steps from PET-MAD (96 atoms): 735 s on 8 vCPUs (Intel Xeon).", "PBEsol single points in our DFT code, with a search for lower electronic states (96 atoms): 216 s on 8 vCPUs (Intel Xeon).", "the phases, bands and saddle relaxed again in LDA, in our DFT code, with steps from PET-MAD (96 atoms): 1,238 s on 8 vCPUs (Intel Xeon).", "LDA single points in our DFT code, with a search for lower electronic states (96 atoms): 189 s on 8 vCPUs (Intel Xeon).", "HSE06 single points in our DFT code, with a search for lower electronic states (96 atoms): 31 s on one H100.", "r²SCAN+rVV10 single points in our DFT code, with a search for lower electronic states and Berry phases (96 atoms): 705 s on 8 vCPUs (Intel Xeon).", "r²SCAN single points in our DFT code, with a search for lower electronic states and Berry phases (96 atoms): 565 s on 8 vCPUs (Intel Xeon).", "PBEsol single points in our DFT code, with a search for lower electronic states and Berry phases (96 atoms): 548 s on 8 vCPUs (AMD EPYC).", "LDA single points in our DFT code, with a search for lower electronic states and Berry phases (96 atoms): 549 s on 8 vCPUs (Intel Xeon)."]}